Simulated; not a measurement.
{"formula": "Hf3Re2Zn", "space_group": "P4/mmm", "property": "electric field gradients and quadrupole couplings", "method": {"name": "r²SCAN", "program": "dft", "known_error": "In our tests on 74 crystals, 83 quadrupole couplings of various elements lay typically 10% from the measured ones, and within 25% four times in five, though small ones can be far off."}, "notes": ["The gradients are for atoms at rest. Vzz is the tensor's principal value of largest size. A coupling is the size of eQVzz/h, for the isotope's tabulated quadrupole moment Q (Stone, IAEA, INDC(NDS)-0833, 2021). A site's number counts its element's sites in the structure's order. The gradients are calculated with harder PAW data than usual, which can change the gradients at elements other than Re by about a tenth.", "Spin–orbit coupling is left out, which can move the gradients at and beside Hf and Re. In our tests it moved some heavy elements' by next to nothing, and Bi's in Bi₂Se₃ by over half."], "caution": "Some of these results are doubtful; see the notes after them.", "structure": {"cell": {"a": 3.305, "c": 9.737}, "sites": [["Hf", "1a", 0, 0, 0], ["Hf", "2g", 0, 0, 0.3249], ["Re", "2h", 0.5, 0.5, 0.1715], ["Zn", "1d", 0.5, 0.5, 0.5]], "relaxed_in": "r²SCAN", "starting_structure": "a calculated one from the Alexandria database"}, "values": {"sites": {"Hf1": {"Vzz_1e21_V_per_m2": -5.77, "asymmetry": 0.0, "isotope": "177Hf", "quadrupole_coupling_size_MHz": 471, "highest_NQR_line_MHz": 101}, "Hf2": {"Vzz_1e21_V_per_m2": 6.9, "asymmetry": 0.0, "isotope": "177Hf", "quadrupole_coupling_size_MHz": 563, "highest_NQR_line_MHz": 121}, "Re": {"Vzz_1e21_V_per_m2": 8.91, "asymmetry": 0.0, "Vzz_axis": "along c", "isotope": "187Re", "quadrupole_coupling_size_MHz": 418, "highest_NQR_line_MHz": 125}, "Zn": {"Vzz_1e21_V_per_m2": -1.27, "asymmetry": 0.0, "isotope": "67Zn", "quadrupole_coupling_size_MHz": 3.76, "highest_NQR_line_MHz": 1.13}}}, "ground_state": {"method": "r²SCAN", "program": "dft", "energy_above_hull_meV_per_atom": 3, "magnetic_order": "none"}, "notes_on_the_results": {"notes": ["By Löwdin's projections, Re's d orbitals hold 6.18 electrons, and dxy + dx²−y² − (dxz + dyz)/2 − dz² is −0.02, with z along the axis of Vzz. These counts move charge from anions to cations, so they compare only between sites with like neighbours, and to about 0.03 electron. A positive imbalance makes Vzz more positive, but uneven p orbitals, which aren't counted, often outweigh it.", "At Hf1, Hf2 and Zn, a coarser mesh of k-points may change the gradient by up to a quarter, or by 0.04 × 10²¹ V/m² where it is small."]}, "run_times": {"this_property": ["r²SCAN single point with electric field gradients (6 atoms, 3,888 k-points, 800 eV cutoff): 22 s on 16 vCPUs (AMD EPYC).", "r²SCAN single point with electric field gradients (6 atoms, 1,800 k-points, 800 eV cutoff): 42 s on 4 vCPUs (AMD EPYC).", "r²SCAN single point (6 atoms, 864 k-points): 12 s on 4 vCPUs (AMD EPYC).", "Together these used 9.5 vCPU-minutes."]}}